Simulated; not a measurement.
{"formula": "Sr4Ir2In3", "space_group": "C2/m", "property": "plasma frequency and Fermi velocity", "method": {"name": "r²SCAN", "program": "The DFT code and BoltzTraP2 26.3.1", "known_error": "In our tests on 28 metals, its plasma frequencies missed the measured ones by 13% in the median and were mostly too high, most of all in the magnets Fe and FeSn, at 1.7 and 2.6 times the measured."}, "notes": ["BoltzTraP2 interpolated the bands from 614 irreducible k-points. The sums over the Fermi surface are at 300 K, without spin–orbit coupling. The plasma frequency is Drude's, unscreened. All electrons are taken to have one mean free path λ, which isn't calculated. Correlations that make electrons heavier are left out."], "values": {"plasma_frequency_eV": 2.82, "rms_fermi_velocity_1e5_m_per_s": 3.99, "resistivity_times_mean_free_path_1e-16_ohm_m2": 26.7, "lowest_plasma_frequency_eV": 2.18, "highest_plasma_frequency_eV": 3.37, "resistivity_times_mean_free_path_along_best_axis_1e-16_ohm_m2": 18.8, "resistivity_times_mean_free_path_along_worst_axis_1e-16_ohm_m2": 41.5}, "structure": {"cell": {"a": 17.018, "b": 4.284, "c": 7.799, "beta": 109.98}, "sites": [["Sr", "4i", 0.2251, 0, 0.1761], ["Sr", "4i", 0.4246, 0, 0.6359], ["Ir", "4i", 0.4085, 0, 0.0578], ["In", "2a", 0, 0, 0], ["In", "4i", 0.1023, 0, 0.7292]], "relaxed_in": "r²SCAN", "starting_structure": "a calculated one from the Alexandria database"}, "ground_state": {"method": "r²SCAN", "program": "dft", "energy_above_hull_meV_per_atom": 82, "magnetic_order": "none"}, "notes_on_the_results": {"notes": ["The plasma frequency is 3.37 eV along b, 2.80 at 17° from [10−1] and 2.18 at 26° from [101], with a root mean square of 2.82. On their own k-mesh, these sums have 0.57 states per eV and atom at the Fermi level.", "The resistivity times λ is 18.8 × 10⁻¹⁶ Ω m² along b, 28.4 at 17° from [10−1] and 41.5 at 26° from [101], with a harmonic mean of 26.7."]}, "run_times": {"this_property": ["r²SCAN single point with band energies, 5 runs (9 atoms, 200 k-points): from 11 s (bands at 86 k-points) to 30 s (bands at 614 k-points) on 16 vCPUs (AMD EPYC), summing to 95 s.", "BoltzTraP2, band interpolation and Boltzmann transport, 3 runs (9 atoms, 5 bands): from 3 s (86 irreducible k-points) to 4 s (614 irreducible k-points) on 4 vCPUs (Intel Xeon), summing to 11 s.", "Together these used 26 vCPU-minutes."]}}